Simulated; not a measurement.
{"formula": "NpO2(IO3)", "space_group": "Pna2_1", "property": "magnetic ground state among collinear orders", "method": {"name": "r²SCAN", "program": "dft", "known_error": "On compounds of Ce, Yb and the actinides in our tests, it told rightly whether a magnet has a net moment or is an antiferromagnet in 29 of 41, and gave moments to 30 of 43 that have no magnetic order."}, "notes": ["The moments are spins alone, and a site's is that within a sphere whose radius is about 0.4 of its atom's shortest bond.", "A label such as O1 counts that element's sites, in the structure's order.", "The values with spin–orbit coupling rest on a further run, with no atom moved and the spins started along c. All the others leave it out. A small change in an actinide's spin doesn't show that the coupling matters little.", "A partly filled 5f shell has several states in r²SCAN, and a calculation can end in one that is up to 0.1 eV per atom above the lowest, with another gap and another ranking of the magnetic orders.", "The moments on neptunium are the spins alone, without the orbital moment, which opposes the spin and is usually as large or larger. The real moments on neptunium, and their order, may be quite different, or they may vanish.", "r²SCAN puts the filled 5f levels of neptunium too high and the empty ones too low, so the real gap may be much wider than r²SCAN's, as it was by 1.5 to 2 eV in our tests of three dioxides.", "With spin–orbit coupling a gap in r²SCAN is usually too narrow, so it needn't be nearer the real one than the gap without."], "caution": "Some of these results are doubtful; see the notes after them.", "values": {"magnetic_order": "ferromagnetic", "kind_of_order_is_decided_in_this_method": false, "net_moment_μB_per_formula_unit": 2.0, "magnetisation_T": 0.2, "site_moments_μB": {"Np": 1.58, "O1": -0.09, "O2": -0.08}, "with_spin_orbit": {"sizes_of_spin_moments_μB": {"Np": 1.47}, "net_spin_moment_μB_per_formula_unit": 1.88}, "without_it_on_the_same_k_points": {"sizes_of_spin_moments_μB": {"Np": 1.58}, "net_spin_moment_μB_per_formula_unit": 2.0}, "list_of_orders": [{"order": "parallel spins", "energy_meV_per_magnetic_atom": 0}, {"order": "spins opposed in none of the Np–Np pairs at 4.18 Å, none at 4.20 Å and all at 6.96 Å", "energy_meV_per_magnetic_atom": 0.0}, {"order": "spins opposed in 1/4 of the Np–Np pairs at 4.18 Å, 1/4 at 4.20 Å and none at 6.96 Å", "energy_meV_per_magnetic_atom": 2.0}, {"order": "spins opposed in none of the Np–Np pairs at 4.18 Å, all at 4.20 Å and half at 6.96 Å", "energy_meV_per_magnetic_atom": 2.9}, {"order": "spins opposed in all of the Np–Np pairs at 4.18 Å, none at 4.20 Å and half at 6.96 Å", "energy_meV_per_magnetic_atom": 4.8}]}, "structure": {"cell": {"a": 13.911, "b": 6.029, "c": 5.582}, "sites": [["Np", "4a", 0.0296, 0.249, 0], ["I", "4a", 0.2184, 0.509, 0.491], ["O", "4a", 0.0126, 1.0062, 0.1931], ["O", "4a", 0.0459, 0.49, 0.7896], ["O", "4a", 0.141, 0.7395, 0.4189], ["O", "4a", 0.1739, 0.3133, 0.2701], ["O", "4a", 0.176, 0.1012, 0.83]], "relaxed_in": "r²SCAN", "starting_structure": "a measured one from the Crystallography Open Database"}, "ground_state": {"method": "r²SCAN", "program": "dft", "energy_above_hull_meV_per_atom": 2}, "notes_on_the_results": {"notes": ["By their coarse meshes of k-points, the list's energies can be several meV off.", "The magnetic order is undecided, since the lowest states are too close to rank with confidence. One of them has opposed spins and no net moment, and the values are for another. The pairs that O bridges at over 140° are Np–O–Np at 4.18 Å (167°).", "This is the lowest state found from 15 collinear starts. The list's distances and energies, per Np, are from rougher runs with fewer k-points, on the structure relaxed from parallel spins. With the full k-points, and relaxed only where that promised a gain, the best other state lies 0.1 meV per Np higher. In the rougher runs, an opposed order at +2.9 meV per Np has a gap in r²SCAN that is 0.09 eV wider than parallel spins'. The list leaves out further states, from +3.8 up."]}}